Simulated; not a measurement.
{"formula": "Mg3NiSi3", "space_group": "C2/m", "property": "orbital make-up of the electronic states", "method": {"name": "r²SCAN, with Löwdin's projections of the states", "program": "our DFT code", "known_error": "In our tests on 61 crystals, our DFT code and VASP agreed within 0.05 eV on a centre and 1 point on a share nine times in ten, but another choice of orbitals often changes a share by 10 to 60% of itself, and typically moves a centre by 0.1 eV, or by 0.3 for an early metal's d and 0.7 for a metal's p."}, "notes": ["Our DFT code projects the states on free atoms' orbitals, made orthogonal by Löwdin's method, and our own script averages over energy, so counts and shares are approximate.", "A shell's centre is the mean energy of the middle 80% of its filled states, over all its element's atoms, and its marks are the means around their 10% and 90% points. Its count includes its share of the bonds, so a formally empty shell has one too.", "Energies are from the Fermi level, and states are counted down to −12 eV, or −17 for Si 3p. A shell may have gaps between its marks, so its centre is a mean and needn't be a level. Weight in a distant band can pull a mark far out, and the centre too.", "Densities of states are of both spins, and are converged to about 5%, except beside narrow peaks and in dips. Those at the Fermi level are averaged over about 0.1 eV, so beside a steep edge they take in its tail.", "The rest of the states lies in shells that aren't named, such as most elements' outer s, or in no orbital, as between the atoms. Most metals' empty p shells aren't projected on, so their neighbours' counts and shares take in part of that weight."], "values": {"filled_shells": {"Ni 3d": {"electrons_per_atom": 9.0, "centre_eV": -2.54, "lower_mark_eV": -4.0, "upper_mark_eV": -1.3}, "Si 3p": {"electrons_per_atom": 3.6, "centre_eV": -3.7, "lower_mark_eV": -7.3, "upper_mark_eV": -1.0}}, "states_at_the_fermi_level_per_eV_per_atom": 0.29, "mean_states_per_eV_per_atom_in_ranges_from_the_fermi_level": {"−1.5 to 0 eV": 0.33, "−0.3 to 0 eV": 0.29, "0 to 0.3 eV": 0.27, "0 to 1.5 eV": 0.31}, "shares_at_the_fermi_level_percent": {"Si 3p": 54, "Ni 3d": 20, "the rest": 25}, "states_at_the_fermi_level_per_eV_per_atom_of_its_element": {"Ni 3d": 0.41, "Si 3p": 0.37}}, "structure": {"cell": {"a": 9.402, "b": 4.02, "c": 12.985, "beta": 109.16}, "sites": [["Mg", "4i", 0.0289, 0, 0.3832], ["Mg", "4i", 0.1008, 0, 0.9145], ["Mg", "4i", 0.2511, 0, 0.24], ["Ni", "4i", 0.2546, 0, 0.6019], ["Si", "4i", 0.3632, 0, 0.4609], ["Si", "4i", 0.3894, 0, 0.9223], ["Si", "4i", 0.4584, 0, 0.7615]], "relaxed_in": "r²SCAN", "starting_structure": "a calculated one, made by putting other elements into a structure from the Materials Project or the Crystallography Open Database and relaxing it with the learned potential PET-OMat"}, "ground_state": {"method": "r²SCAN", "program": "our DFT code", "energy_above_hull_meV_per_atom": 59, "magnetic_order": "none"}, "notes_on_the_results": {"notes": ["Within 1.5 eV of the Fermi level the density of states, per eV and atom and averaged over about 0.1 eV, is highest (0.46) at the lower end of that range. Within 1.5 eV of the Fermi level it is lowest (0.23) at +0.45 eV."]}, "run_times": {"this_property": ["Our DFT code, r²SCAN single point with density of states (14 atoms, 10×10×10 k-mesh, 18×18×18 k-mesh for the density of states): 2.3 min on 16 vCPUs (AMD EPYC)."]}}